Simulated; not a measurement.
{"film": "amorphous Ga–Zn oxide (Ga:Zn = 5:1)", "defect": "one added H", "method": "Plane-wave PAW DFT in VASP 6.6.1, with the potentials In_d, Ga_d_GW, Zn, O and H, at 450 eV, in a periodic amorphous cell of about 72 metal atoms, made self-consistent at the one k-point (¼, ¼, ¼). Each run begins with a rough one in PBEsol, which in a charged cell gives a BRMIX warning, as it starts from neutral atoms. Every run is a single point at a structure that r²SCAN relaxed in our DFT code, in a cell that a learned potential had quenched. A defect's structure is a minimum from a search about one site. It needn't be the lowest there, nor its charge the stable one. The cell has one defect for about 100 O, and a uniform background cancels any charge. Its O are matched to the perfect film's by the least movement, which also names any vacant site, and a distance from the defect is from the nearest of that site and its H. r²SCAN and LAK are meta-GGAs, and HSE06 is a screened hybrid. A shift is a core electron's binding energy, as XPS sees it, less its element's mean in the perfect cell. An initial-state shift has no hole, and is that of the depth of r²SCAN's 1s level, for the metals too. A shift with the hole comes from the cost in total energy of taking an electron from one atom's O 1s, In 3d, Ga 2p or Zn 2p shell and out of the cell, while the valence electrons relax, without spin, and the atoms and the other core electrons are held. That cost less the 1s level's depth is set against its mean over eight O, or two atoms of that metal, drawn at random from the perfect cell, and the difference is added to the initial-state shift. A defect's cell is aligned with the perfect one on the levels of the half of the atoms that lie furthest from the defect. The atoms described are any hydroxyl's O, the nearest metal to any H on metal and, where electrons are trapped, the nearby metal or pair of metals whose spheres gain most s electrons in r²SCAN. Beside an H, those must also match the metals that hold the electrons in our DFT code. If that leaves no O or no metal, the most changed one is added, which is that within 4 Å whose 1s level the defect moves most, up or down. In, Ga and Zn count as bonded to O within 2.65, 2.35 and 2.5 Å, and to H within 2.45, 2.2 and 2.25, and H to O within 1.3.", "film's_making": "The film is modelled by 8 cubic, periodic and stoichiometric cells of 174 atoms, with no surface and no hydrogen of their own. A learned potential cooled each from a melt, at 10 K/ps from 1,900 to 700 K, at no pressure. r²SCAN relaxed the cells to zero pressure, though a cube keeps a shear stress of about 1 GPa, and aged them: it put a vacancy (neutral, and +2) or a proton at each O, or a hydride beside each metal atom, relaxed, undid that and relaxed again, and kept any form that was over 0.04 eV lower with no O–O or metal–metal bond. A wider search can still find lower ones. A sputtered or ALD film isn't made so, and its structure may differ.", "known_errors": "An initial-state shift can have the wrong sign beside a defect: in our first 450 or so defects, r²SCAN's hole added 0.4 to 1.0 eV at a hydroxyl, and took 0.3 to 1.0 eV from a metal with trapped electrons, 0.2 ± 0.1 from a hydride's metal and 0.1 ± 0.2 from an O beside a vacancy. Beside a charged defect that was alone, with no free carriers, the shifts would be roughly 0.2 eV higher for each positive charge and lower for each negative one, which can be 100% of them, and that isn't added. The few drawn atoms leave the zero of the shifts with a hole unsure by about 0.04 eV, or 8% of a shift of 0.5 eV. In five defects' cells, a cutoff of 600 eV or four k-points moved r²SCAN's shifts by at most 0.01 eV, or 2% of their mean size. Between gases, such shifts were within about 5% of those of PySCF with all electrons, though each metal had only two or three gases. No larger cell was tried, and no second code has repeated a film.", "lab_check": "Against hydroxyls' measured O 1s shifts in eight crystalline hydroxides and oxyhydroxides, r²SCAN's were 14% (0.16 eV) off on average, mostly too small, which passes our bar of 25%. LAK's and HSE06's were 12% off. In amorphous InGaZnO₄, ZnGa₂O₄ and ZnAl₂O₄, seven separations of O 1s from a metal's line, less the same in that metal's own oxide, were 92% (0.23 eV) off in r²SCAN, which misses that bar, though the sources themselves scatter by 0.1 to 0.3 eV. The shifts of metal–metal bonds in GaSe and InSe had the right sign and were 33% too small, but are too few for a test. No shift at a vacancy or a hydride was checked.", "series": "XPS shifts: added H atoms in amorphous Ga–Zn oxide (Ga:Zn = 5:1)", "cell": {"name": "cell 4, site 165", "atoms_with_no_defect": "Ga60 Zn12 O102", "side_Å": 12.78, "film's_density_g/cm³": 5.2}, "charge": "−1", "hydrogen_is": "H on metal", "atoms_within_4_Å_of_the_defect_or_described_below,_by_their_numbers_in_this_cell,_xyz_in_Å": "H 174: 0.00 0.00 0.00; Zn 67: -1.35 -0.29 -1.00; Ga 14: -0.08 0.92 1.47; O 153: 1.81 1.18 0.91; O 127: -0.92 -0.54 2.26; O 103: -1.15 -2.19 -0.54; O 96: -1.04 2.32 0.47; O 89: -0.68 1.00 -2.29; Ga 40: 2.55 0.28 -0.56; Ga 11: -0.85 -2.14 1.25; O 95: 2.64 -1.50 -0.21; O 114: -3.13 0.40 -0.56; O 165: 2.19 0.87 -2.27; Ga 28: 0.78 2.09 -2.39; O 120: 0.73 -2.51 2.07; Ga 30: -0.09 -3.01 -1.82; O 75: 1.28 -1.91 -2.67; Ga 10: -2.71 2.25 -0.34; O 116: -0.05 2.23 2.89; O 110: 1.11 3.38 -1.14; Ga 4: 0.20 3.72 0.40", "about_this_form": ["This form came from a search for H on metal, which usually isn't the lowest at this charge: in r²SCAN a hydroxyl beside a metal–metal bond is often lower."], "atoms": [{"line": "O 1s of atom 120", "is": "the most changed O within 4 Å", "neighbours_(and_how_many_O_each_metal_has)": "Ga at 1.82 Å (4 O), Ga at 1.89 Å (5 O), Ga at 1.94 Å (5 O)", "from_the_defect_Å": 3.33, "in_the_perfect_film": "Ga at 1.81 Å (4 O), Ga at 1.84 Å (4 O), Ga at 2.03 Å (5 O)", "moved_from_there_Å": 0.19, "initial-state_shift_in_r²SCAN_eV": -0.54, "of_which_the_change_from_the_perfect_film_eV": -0.56, "shift_with_the_hole_eV": {"r²SCAN": -0.46, "LAK": -0.47, "HSE06": -0.46}}, {"line": "Zn 2p of atom 67", "is": "the nearest metal to an H on metal", "neighbours": "O at 1.95, 1.96 and 1.97 Å; H at 1.70 Å; nearest metal Ga at 2.96 Å", "from_the_defect_Å": 1.7, "in_the_perfect_film": "O at 1.94, 1.95, 1.99 and 2.11 Å; nearest metal Ga at 2.83 Å", "moved_from_there_Å": 0.23, "initial-state_shift_in_r²SCAN_eV": 0.39, "of_which_the_change_from_the_perfect_film_eV": 0.23, "shift_with_the_hole_eV": {"r²SCAN": 0.09, "LAK": 0.05, "HSE06": 0.08}}], "other_atoms_within_4_Å": {"columns": "the atom (and its neighbours), its distance from the defect in Å, its initial-state shift in r²SCAN, and the change in that from the perfect film, in eV", "rows": ["Ga 14 (4 O and 1 H, was 4 O) 1.73 0.25 -0.12", "O 153 (Ga3) 2.35 0.59 -0.36", "O 127 (Ga3, was Ga2Zn) 2.50 -0.33 -0.33", "O 103 (Ga2Zn) 2.53 0.34 0.15", "O 96 (Ga3) 2.58 0.36 -0.16", "O 89 (Ga2Zn) 2.59 -0.05 -0.28", "Ga 40 (4 O) 2.62 0.03 -0.08", "Ga 11 (4 O) 2.62 -0.01 -0.04", "O 95 (Ga3) 3.04 -0.16 -0.11", "O 114 (Ga2Zn, was Ga3Zn) 3.21 0.15 -0.02", "O 165 (Ga3) 3.27 0.35 -0.06", "Ga 28 (4 O) 3.27 -0.14 -0.16", "Ga 30 (5 O) 3.52 -0.04 0.16", "O 75 (Ga3) 3.53 -0.10 0.02", "Ga 10 (4 O) 3.53 0.10 -0.10", "O 116 (Ga2Zn) 3.65 -0.10 -0.25", "O 110 (Ga2Zn) 3.74 -0.04 -0.13", "Ga 4 (4 O) 3.74 0.19 0.04"]}, "initial-state_shifts_in_r²SCAN_of_the_cell's_102_O": {"mean_change_from_the_perfect_film_of_the_12_within_4_Å_eV": -0.17, "greatest_eV": {"here": 0.87, "at_the_same_sites_in_the_perfect_film": 0.96}, "number_over_+0.8_eV": {"here": 1, "at_the_same_sites_in_the_perfect_film": 2}}, "rough_addition_to_the_shifts_beside_the_defect_if_it_were_alone,_with_no_background_or_free_carriers,_as_a_point_charge_in_the_film's_calculated_static_permittivity_eV": -0.24, "mean_seconds_for_one_hole_on_16_vCPUs,_with_the_last_two_starting_from_r²SCAN's_orbitals": {"the start in PBEsol": 236, "r²SCAN": 332, "LAK": 318, "HSE06": 2860}, "run_times": ["r²SCAN ground state, with core levels and field gradients, in VASP, 2 runs (174 to 175 atoms): 477 to 527 s each on 16 vCPUs (AMD EPYC, Intel Xeon).", "single points with a core hole in r²SCAN, then LAK, then HSE06, in VASP, 2 runs (175 atoms): 3,305 to 4,190 s each on 16 vCPUs (AMD EPYC).", "LAK ground state, with core levels and field gradients, in VASP (175 atoms): 585 s on 16 vCPUs (AMD EPYC).", "HSE06 ground state, with core levels and field gradients, in VASP (175 atoms): 4,078 s on 16 vCPUs (AMD EPYC)."]}